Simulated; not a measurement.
{"formula": "Nb2CAs", "space_group": "P6_3/mmc", "property": "the optical frequencies, with the atoms that move in each", "method": {"name": "lattice dynamics at Γ, starting from the crystal as relaxed in r²SCAN", "program": "our DFT code", "run_in": "r²SCAN", "as_run": ["Our DFT code calculated the vibrations at Γ by perturbation theory in r²SCAN, for the relaxed crystal."], "in_general": "The harmonic frequencies at the zone centre of the primitive cell are calculated in the ground state's own method and magnetic order, for a metal or an insulator. They leave out the longitudinal shift, anharmonicity and the rest of the zone, so they can't show that a crystal is stable. Against 15 or more crystals' measurements, r²SCAN's and HSE06's highest frequency was typically 2 or 3% off, more if soft. Our DFT code gives the force constants, or VASP the forces on displaced atoms, from which our own scripts take them. The scripts impose the crystal's symmetry and the acoustic sum rule, and find the modes."}, "notes": ["Our DFT code calculated the vibrations at Γ by perturbation theory in r²SCAN, for the relaxed crystal."], "structure": {"cell": {"a": 3.344, "c": 11.877}, "sites": [["Nb", "4f", "1/3", "2/3", 0.5944], ["C", "2a", 0, 0, 0], ["As", "2c", "1/3", "2/3", 0.25]], "relaxed_in": "r²SCAN", "starting_structure": "a calculated one from the Materials Project"}, "values": {"lowest_optical_vibration_at_Γ_in_cm⁻¹": 113, "highest_vibration_at_Γ_without_the_longitudinal_shift_in_cm⁻¹": 597}, "notes_on_the_results": {"notes": ["Optical vibrations at Γ in cm⁻¹, each with the element that has the largest share of its kinetic energy: 113 (×2, 94% Nb), 132 (×2, 65% As), 157 (97% Nb), 192 (59% As), 194 (×2, 100% Nb), 205 (×2, 72% As), 235 (×2, 65% Nb), 253 (71% As), 276 (100% Nb), 282 (59% Nb), 528 (96% C), 532 (97% C), 589 (×2, 94% C), 597 (×2, 94% C).", "Each element's frequency in cm⁻¹, if one of its atoms moved in every primitive cell, all in step, with the other atoms held, as a root mean square over sites and directions: Nb 200, C 559 and As 195. That leaves out the forces between an atom and its own copies, the nearest 3.3 Å away, so an atom that moved alone could be far faster. The root mean square of all the frequencies at Γ, with the three acoustic ones as zero, is 328 cm⁻¹."]}, "run_times": {"this_calculation": ["Our DFT code, r²SCAN DFPT Γ-point phonons with their ground state (8 atoms, 1,125 k-points): 5.5 min on 16 vCPUs (Intel Xeon)."]}}